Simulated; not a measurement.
{"formula": "Ti2SiSb3", "space_group": "P-4m2", "property": "Mössbauer parameters", "of": {"nucleus": "121Sb"}, "method": {"name": "r²SCAN", "program": "dft", "known_error": "In our tests its isomer shifts missed 16 measured ones by 0.5 mm/s on average, and its quadrupole couplings missed 83 measured ones of various elements, three of them Sb's, by 10% in the median."}, "notes": ["The parameters are for atoms at rest. Velocities are for the γ ray of 37.13 keV. The coupling is eQVzz, for the ground level's tabulated quadrupole moment Q of −543 mb (Stone, IAEA, INDC(NDS)-0833, 2021). A site's number counts its element's sites in the structure's order.", "The isomer shift is against InSb, from the density at the nucleus by a straight line that is fitted to the measured shifts of 16 sites. In our tests that line put InSb itself at +0.47 mm/s, and not at zero. How well it ranks similar crystals hasn't been tested.", "Spin–orbit coupling is left out, which can move the gradients at and beside Sb. In our tests it moved some heavy elements' by next to nothing, and Bi's in Bi₂Se₃ by over half."], "structure": {"cell": {"a": 3.799, "c": 8.248}, "sites": [["Ti", "2g", 0, 0.5, 0.2509], ["Si", "1a", 0, 0, 0], ["Sb", "1b", 0.5, 0.5, 0], ["Sb", "2g", 0, 0.5, 0.6143]], "relaxed_in": "r²SCAN", "starting_structure": "a guess, made by putting other elements into a structure that a learned potential had relaxed, and scaling its cell"}, "values": {"sites": {"Sb1": {"isomer_shift_mm_per_s": 1.29, "quadrupole_coupling_mm_per_s": 10.45, "Vzz_1e21_V_per_m2": -23.8, "asymmetry": 0, "Vzz_axis": "along c"}, "Sb2": {"isomer_shift_mm_per_s": -0.05, "quadrupole_coupling_mm_per_s": -1.87, "Vzz_1e21_V_per_m2": 4.27, "asymmetry": 0.06, "Vzz_axis": "along c (towards a neighbouring Ti)"}}, "mean_isomer_shift_mm_per_s": 0.4}, "ground_state": {"method": "r²SCAN", "program": "dft", "energy_above_hull_meV_per_atom": 84, "magnetic_order": "none"}, "notes_on_the_results": {"notes": ["By Löwdin's projections, Sb1's valence shell holds 1.48 s and 3.38 p electrons, of which the p orbital along the axis of Vzz holds 1.33 electrons, and the two across it 1.03 each on average; Sb2's valence shell holds 1.67 s and 3.52 p electrons, of which the p orbital along the axis of Vzz holds 1.15 electrons, and the two across it 1.18 each on average. These counts move charge from anions to cations, so they compare only between sites with like neighbours, and to about 0.03 electron. In our tests such counts followed large changes of a gradient, but not always those of about 10%. In a few test crystals an s electron was worth about −19 mm/s of shift, and a p electron +1."]}, "run_times": {"this_property": ["r²SCAN single point with electric field gradients (6 atoms, 3,150 k-points): 13 s on 16 vCPUs (AMD EPYC).", "r²SCAN single point with electric field gradients (6 atoms, 1,568 k-points): 25 s on 4 vCPUs (AMD EPYC).", "r²SCAN single point (6 atoms, 726 k-points): 20 s on 4 vCPUs (AMD EPYC).", "Together these used 6.5 vCPU-minutes."]}}